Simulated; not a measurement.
{"formula": "Na2LaYS4", "space_group": "P2/m", "property": "orbital make-up of the electronic states", "method": {"name": "r²SCAN, with Löwdin's projections of the states", "program": "our DFT code", "known_error": "In our tests on 61 crystals, our DFT code and VASP agreed within 0.05 eV on a centre and 1 point on a share nine times in ten, but another choice of orbitals often changes a share by 10 to 60% of itself, and typically moves a centre by 0.1 eV, or by 0.3 for an early metal's d and 0.7 for a metal's p."}, "notes": ["Our DFT code projects the states on free atoms' orbitals, made orthogonal by Löwdin's method, and our own script averages over energy, so counts and shares are approximate.", "A shell's centre is the mean energy of the middle 80% of its filled states, over all its element's atoms, and its marks are the means around their 10% and 90% points. Its count includes its share of the bonds, so a formally empty shell has one too.", "The shares of the highest filled and the lowest empty state are means over any states that are degenerate with them. Those within 0.3 eV can differ, since a flatter band nearby can outweigh that state.", "The rest of the states lies in shells that aren't named, such as most elements' outer s, or in no orbital, as between the atoms. Most metals' empty p shells aren't projected on, so their neighbours' counts and shares take in part of that weight.", "The d shells of La and Y are wide enough to take in part of the neighbours' states, so their weight in the filled states can be too high.", "The f shell of La is empty in the free atom, so its count is mixed in from other states, and its weight in the filled states depends much on the projection.", "The remaining notes are on the crystal's structure and ground state.", "The gap in r²SCAN is typically 20 to 30% too narrow, by our tests."], "structure": {"cell": {"a": 7.034, "b": 4.099, "c": 7.109, "beta": 109.67}, "sites": [["Na", "1a", 0, 0, 0], ["Na", "1f", 0, 0.5, 0.5], ["La", "1e", 0.5, 0.5, 0], ["Y", "1g", 0.5, 0, 0.5], ["S", "2m", 0.2653, 0, 0.7431], ["S", "2n", 0.27, 0.5, 0.2671]], "relaxed_in": "r²SCAN", "starting_structure": "a calculated one from the Alexandria database"}, "values": {"filled_shells": {"La 5d": {"electrons_per_atom": 1.8, "centre_eV": null, "lower_mark_eV": null, "upper_mark_eV": -0.9}, "La 4f": {"electrons_per_atom": 0.2, "centre_eV": -0.74, "lower_mark_eV": -3.9, "upper_mark_eV": -0.2}, "Y 4d": {"electrons_per_atom": 1.7, "centre_eV": null, "lower_mark_eV": null, "upper_mark_eV": -0.9}, "S 3p": {"electrons_per_atom": 4.9, "centre_eV": -1.25, "lower_mark_eV": -2.3, "upper_mark_eV": -0.3}}, "shares_within_0.3_eV_of_the_valence_band_top_percent": {"S 3p": 92, "La 4f": 3, "La 5d": 1, "Y 4d": 1, "the rest": 2}, "shares_within_0.3_eV_of_the_conduction_band_bottom_percent": {"La 5d": 40, "Y 4d": 38, "S 3p": 10, "La 4f": 2, "the rest": 10}, "shares_of_the_highest_filled_state_percent": {"S 3p": 95, "La 4f": 4, "the rest": 2}, "shares_of_the_lowest_empty_state_percent": {"Y 4d": 44, "La 5d": 37, "S 3p": 9, "the rest": 9}}, "ground_state": {"method": "r²SCAN", "program": "our DFT code", "energy_above_hull_meV_per_atom": 12, "magnetic_order": "none"}, "notes_on_the_results": {"notes": ["Part of La 5d lies far down, among the s bands, which pull its lower mark down to −11.0 eV, and can pull its centre too, which comes out at −2.70 eV, so neither is given as a value.", "Part of Y 4d lies far down, among the s bands, which pull its lower mark down to −10.9 eV, and can pull its centre too, which comes out at −2.59 eV, so neither is given as a value.", "Energies are from the valence-band top, and states are counted down to −12 eV, or −17 for La 5d, Y 4d and S 3p. A shell may have gaps between its marks, so its centre is a mean and needn't be a level. Weight in a distant band can pull a mark far out, and the centre too."]}, "run_times": {"this_property": ["Our DFT code, r²SCAN single point with density of states (8 atoms, 96 k-points, 1,134-point k-mesh for the density of states): 28 s on 16 vCPUs (Intel Xeon)."]}}